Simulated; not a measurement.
{"material": "amorphous Zn₀.₆Al₀.₄O₁.₂ on GaN", "family": "amorphous insulators on GaN and silicon carbide", "design": {"channel": "GaN", "host": "Zn", "guest": "Al", "share": 0.4, "nitrogen": 0}, "what": "one periodic stack of amorphous Zn₀.₆Al₀.₄O₁.₂ and GaN(0001), with two interfaces", "formula": "Al26Ga120Zn39H18N120O87", "method": "Quenched from the melt with the learned potential PET-MAD, and partly relaxed in r²SCAN with the channel's inner planes held. The barriers use this stack's line-up, HSE06 edges for the channel, and dielectric-dependent PBE0 edges for the vibrating glass. The channel is two mirrored halves, whose backs are capped with hydrogen and face each other across a gap.", "check_against_measurements": {"summary": "Barriers for holes were compared with 18 photoemission values from three groups, mostly of simple oxides on GaN. A change of insulator within one group's values was 0.63 eV off, against 1.03 eV for predicting no change, but among the metal oxides alone it was hardly better than predicting no change. Barriers for electrons failed the same check (1.6 eV off, no better than no change), and oxynitrides, the interface's own dipole and the other properties are unchecked.", "properties": {"barrier for holes": {"bar": "missed, with an error in a change of 0.63 eV, where 0.5 was allowed and predicting no change gives 1.03", "least_change_taken_as_resolved": "0.65 eV"}}, "failed": {"barrier for electrons": "an error in a change of 1.63 eV, against a bar of 0.50 and 1.60 for predicting no change"}}, "known_limit": "Against 12 measured cases on GaN and SiC, ten of this method's conduction edges were within about 0.8 eV, as often high as low. MgO's was about 3 eV too low, and that of an oxide of Al and Ti 1.5 eV too high. So a change in the barrier for electrons between insulators was no better than predicting none.", "caveats": ["By our own rule, a cell is partly crystallised if its cations' strongest Bragg peak is over half a perfect crystal's. Glassy ones have 0.15 to 0.4 of it, and some lie between.", "The hybrid's gaps of these glasses can miss those of real films by about 2 eV either way. Silica's is 9.9 eV against a measured 8.9 (Afanas'ev and Stesmans, 2000), and MgO's barriers on GaN are 2.3 eV for holes and 0.1 for electrons, against a measured 1.2 and 2.8 (Supardan and colleagues, 2019)."], "against_photoemission": "This very pair wasn't compared. In the check's ZnO on GaN, the barrier for holes is 0.71 eV below one group's measured value. This design may miss by another amount.", "quench_ps": 13.8, "partly_crystallised": false, "strongest_bragg_peak_of_the_cations": 0.202, "barriers_ev": {"electrons": 0.665, "holes": 0.915}, "r2scan_gap_at_one_k_point_ev": 1.65, "largest_force_left_ev_angstrom": 0.053, "structure_from_learned_potential": {"lattice_angstrom": [[9.567, 5.524, 0.0], [-9.567, 5.524, 0.0], [0.0, 0.0, 48.959]], "sites_fractional": [["Ga", 0.0036, 0.5041, 0.5724], ["Ga", 0.1736, 0.8392, 0.5725], ["Ga", 0.0046, 0.0034, 0.5743], ["Ga", 0.1669, 0.3337, 0.5745], ["Ga", 0.3362, 0.671, 0.5749], ["Ga", 0.3397, 0.1748, 0.5713], ["Ga", 0.5074, 0.503, 0.5728], ["Ga", 0.6674, 0.8341, 0.5729], ["Ga", 0.5001, 0.0003, 0.5736], ["Ga", 0.6713, 0.3344, 0.5717], ["Ga", 0.8406, 0.6724, 0.5719], ["Ga", 0.839, 0.1708, 0.573], ["N", 0.1712, 0.6709, 0.5599], ["N", 0.3386, 0.006, 0.5597], ["N", 0.1693, 0.1705, 0.56], ["N", 0.3369, 0.5024, 0.5624], ["N", 0.5008, 0.8345, 0.5603], ["N", 0.5065, 0.3386, 0.5588], ["N", 0.6712, 0.6691, 0.5594], ["N", 0.8366, 0.0013, 0.5609], ["N", 0.6692, 0.1649, 0.5602], ["N", 0.8367, 0.503, 0.5598], ["N", 0.0071, 0.8399, 0.56], ["N", 0.0035, 0.3373, 0.5597], ["Ga", 0.1675, 0.6672, 0.5201], ["Ga", 0.3342, 0.0007, 0.5199], ["Ga", 0.1665, 0.1672, 0.5202], ["Ga", 0.3335, 0.5003, 0.521], ["Ga", 0.4998, 0.8332, 0.5204], ["Ga", 0.5009, 0.3342, 0.5194], ["Ga", 0.6671, 0.6668, 0.5198], ["Ga", 0.8339, 0.0, 0.5205], ["Ga", 0.6668, 0.1658, 0.5202], ["Ga", 0.8339, 0.5004, 0.5198], ["Ga", 0.0013, 0.8348, 0.5201], ["Ga", 0.0005, 0.3338, 0.5201], ["N", 0.0, 0.5, 0.507], ["N", 0.1667, 0.8333, 0.507], ["N", 0.0, 0.0, 0.507], ["N", 0.1667, 0.3333, 0.507], ["N", 0.3333, 0.6667, 0.507], ["N", 0.3333, 0.1667, 0.507], ["N", 0.5, 0.5, 0.507], ["N", 0.6667, 0.8333, 0.507], ["N", 0.5, 0.0, 0.507], ["N", 0.6667, 0.3333, 0.507], ["N", 0.8333, 0.6667, 0.507], ["N", 0.8333, 0.1667, 0.507], ["Ga", 0.0, 0.5, 0.467], ["Ga", 0.1667, 0.8333, 0.467], ["Ga", 0.0, 0.0, 0.467], ["Ga", 0.1667, 0.3333, 0.467], ["Ga", 0.3333, 0.6667, 0.467], ["Ga", 0.3333, 0.1667, 0.467], ["Ga", 0.5, 0.5, 0.467], ["Ga", 0.6667, 0.8333, 0.467], ["Ga", 0.5, 0.0, 0.467], ["Ga", 0.6667, 0.3333, 0.467], ["Ga", 0.8333, 0.6667, 0.467], ["Ga", 0.8333, 0.1667, 0.467], ["N", 0.1667, 0.6667, 0.4539], ["N", 0.3333, 1.0, 0.4539], ["N", 0.1667, 0.1667, 0.4539], ["N", 0.3333, 0.5, 0.4539], ["N", 0.5, 0.8333, 0.4539], ["N", 0.5, 0.3333, 0.4539], ["N", 0.6667, 0.6667, 0.4539], ["N", 0.8333, 1.0, 0.4539], ["N", 0.6667, 0.1667, 0.4539], ["N", 0.8333, 0.5, 0.4539], ["N", 0.0, 0.8333, 0.4539], ["N", 1.0, 0.3333, 0.4539], ["Ga", 0.1667, 0.6667, 0.4139], ["Ga", 0.3333, 1.0, 0.4139], ["Ga", 0.1667, 0.1667, 0.4139], ["Ga", 0.3333, 0.5, 0.4139], ["Ga", 0.5, 0.8333, 0.4139], ["Ga", 0.5, 0.3333, 0.4139], ["Ga", 0.6667, 0.6667, 0.4139], ["Ga", 0.8333, 1.0, 0.4139], ["Ga", 0.6667, 0.1667, 0.4139], ["Ga", 0.8333, 0.5, 0.4139], ["Ga", 0.0, 0.8333, 0.4139], ["Ga", 1.0, 0.3333, 0.4139], ["N", 0.0, 0.5, 0.4009], ["N", 0.1667, 0.8333, 0.4009], ["N", 0.0, 0.0, 0.4009], ["N", 0.1667, 0.3333, 0.4009], ["N", 0.3333, 0.6667, 0.4009], ["N", 0.3333, 0.1667, 0.4009], ["N", 0.5, 0.5, 0.4009], ["N", 0.6667, 0.8333, 0.4009], ["N", 0.5, 0.0, 0.4009], ["N", 0.6667, 0.3333, 0.4009], ["N", 0.8333, 0.6667, 0.4009], ["N", 0.8333, 0.1667, 0.4009], ["Ga", 0.0, 0.5, 0.3609], ["Ga", 0.1667, 0.8333, 0.3609], ["Ga", 0.0, 0.0, 0.3609], ["Ga", 0.1667, 0.3333, 0.3609], ["Ga", 0.3333, 0.6667, 0.3609], ["Ga", 0.3333, 0.1667, 0.3609], ["Ga", 0.5, 0.5, 0.3609], ["Ga", 0.6667, 0.8333, 0.3609], ["Ga", 0.5, 0.0, 0.3609], ["Ga", 0.6667, 0.3333, 0.3609], ["Ga", 0.8333, 0.6667, 0.3609], ["Ga", 0.8333, 0.1667, 0.3609], ["N", 0.1667, 0.6667, 0.3478], ["N", 0.3333, 1.0, 0.3478], ["N", 0.1667, 0.1667, 0.3478], ["N", 0.3333, 0.5, 0.3478], ["N", 0.5, 0.8333, 0.3478], ["N", 0.5, 0.3333, 0.3478], ["N", 0.6667, 0.6667, 0.3478], ["N", 0.8333, 1.0, 0.3478], ["N", 0.6667, 0.1667, 0.3478], ["N", 0.8333, 0.5, 0.3478], ["N", 0.0, 0.8333, 0.3478], ["N", 1.0, 0.3333, 0.3478], ["H", 0.3333, 1.0, 0.327], ["H", 0.1667, 0.1667, 0.327], ["H", 0.3333, 0.5, 0.327], ["H", 0.5, 0.8333, 0.327], ["H", 0.6667, 0.6667, 0.327], ["H", 0.6667, 0.1667, 0.327], ["H", 0.8333, 0.5, 0.327], ["H", 0.0, 0.8333, 0.327], ["H", 1.0, 0.3333, 0.327], ["Ga", 0.9953, 0.4973, 0.0021], ["Ga", 0.1638, 0.8314, 0.9991], ["Ga", 0.0038, 0.9993, 0.9991], ["Ga", 0.1633, 0.3326, 0.0035], ["Ga", 0.3347, 0.6619, 0.9993], ["Ga", 0.3341, 0.1681, 0.0008], ["Ga", 0.4992, 0.4973, 0.0001], ["Ga", 0.6702, 0.837, 0.0045], ["Ga", 0.497, 0.0019, 0.0007], ["Ga", 0.6694, 0.3278, 0.9997], ["Ga", 0.8367, 0.6743, 0.9962], ["Ga", 0.8307, 0.1633, 0.0002], ["N", 0.1701, 0.6671, 0.0124], ["N", 0.3292, 0.9987, 0.0133], ["N", 0.1664, 0.166, 0.0137], ["N", 0.3348, 0.4987, 0.0141], ["N", 0.4994, 0.8322, 0.0118], ["N", 0.5034, 0.3332, 0.0128], ["N", 0.6671, 0.6672, 0.0119], ["N", 0.8387, 0.9985, 0.0135], ["N", 0.6646, 0.1637, 0.0147], ["N", 0.8293, 0.5041, 0.0118], ["N", 0.9993, 0.8326, 0.013], ["N", 0.9948, 0.3289, 0.0147], ["Ga", 0.1675, 0.6674, 0.0527], ["Ga", 0.3323, 0.9996, 0.053], ["Ga", 0.1666, 0.1658, 0.0534], ["Ga", 0.334, 0.5002, 0.0536], ["Ga", 0.4989, 0.8332, 0.0533], ["Ga", 0.5008, 0.333, 0.0528], ["Ga", 0.6677, 0.6657, 0.0529], ["Ga", 0.8357, 0.0013, 0.0536], ["Ga", 0.6667, 0.1668, 0.0536], ["Ga", 0.8321, 0.5009, 0.0524], ["Ga", 0.9997, 0.833, 0.0526], ["Ga", 0.9987, 0.3324, 0.0539], ["N", 0.0, 0.5, 0.0661], ["N", 0.1667, 0.8333, 0.0661], ["N", 0.0, 0.0, 0.0661], ["N", 0.1667, 0.3333, 0.0661], ["N", 0.3333, 0.6667, 0.0661], ["N", 0.3333, 0.1667, 0.0661], ["N", 0.5, 0.5, 0.0661], ["N", 0.6667, 0.8333, 0.0661], ["N", 0.5, 0.0, 0.0661], ["N", 0.6667, 0.3333, 0.0661], ["N", 0.8333, 0.6667, 0.0661], ["N", 0.8333, 0.1667, 0.0661], ["Ga", 0.0, 0.5, 0.1061], ["Ga", 0.1667, 0.8333, 0.1061], ["Ga", 0.0, 0.0, 0.1061], ["Ga", 0.1667, 0.3333, 0.1061], ["Ga", 0.3333, 0.6667, 0.1061], ["Ga", 0.3333, 0.1667, 0.1061], ["Ga", 0.5, 0.5, 0.1061], ["Ga", 0.6667, 0.8333, 0.1061], ["Ga", 0.5, 0.0, 0.1061], ["Ga", 0.6667, 0.3333, 0.1061], ["Ga", 0.8333, 0.6667, 0.1061], ["Ga", 0.8333, 0.1667, 0.1061], ["N", 0.1667, 0.6667, 0.1192], ["N", 0.3333, 1.0, 0.1192], ["N", 0.1667, 0.1667, 0.1192], ["N", 0.3333, 0.5, 0.1192], ["N", 0.5, 0.8333, 0.1192], ["N", 0.5, 0.3333, 0.1192], ["N", 0.6667, 0.6667, 0.1192], ["N", 0.8333, 1.0, 0.1192], ["N", 0.6667, 0.1667, 0.1192], ["N", 0.8333, 0.5, 0.1192], ["N", 0.0, 0.8333, 0.1192], ["N", 1.0, 0.3333, 0.1192], ["Ga", 0.1667, 0.6667, 0.1591], ["Ga", 0.3333, 1.0, 0.1591], ["Ga", 0.1667, 0.1667, 0.1591], ["Ga", 0.3333, 0.5, 0.1591], ["Ga", 0.5, 0.8333, 0.1591], ["Ga", 0.5, 0.3333, 0.1591], ["Ga", 0.6667, 0.6667, 0.1591], ["Ga", 0.8333, 1.0, 0.1591], ["Ga", 0.6667, 0.1667, 0.1591], ["Ga", 0.8333, 0.5, 0.1591], ["Ga", 0.0, 0.8333, 0.1591], ["Ga", 1.0, 0.3333, 0.1591], ["N", 0.0, 0.5, 0.1722], ["N", 0.1667, 0.8333, 0.1722], ["N", 0.0, 0.0, 0.1722], ["N", 0.1667, 0.3333, 0.1722], ["N", 0.3333, 0.6667, 0.1722], ["N", 0.3333, 0.1667, 0.1722], ["N", 0.5, 0.5, 0.1722], ["N", 0.6667, 0.8333, 0.1722], ["N", 0.5, 0.0, 0.1722], ["N", 0.6667, 0.3333, 0.1722], ["N", 0.8333, 0.6667, 0.1722], ["N", 0.8333, 0.1667, 0.1722], ["Ga", 0.0, 0.5, 0.2122], ["Ga", 0.1667, 0.8333, 0.2122], ["Ga", 0.0, 0.0, 0.2122], ["Ga", 0.1667, 0.3333, 0.2122], ["Ga", 0.3333, 0.6667, 0.2122], ["Ga", 0.3333, 0.1667, 0.2122], ["Ga", 0.5, 0.5, 0.2122], ["Ga", 0.6667, 0.8333, 0.2122], ["Ga", 0.5, 0.0, 0.2122], ["Ga", 0.6667, 0.3333, 0.2122], ["Ga", 0.8333, 0.6667, 0.2122], ["Ga", 0.8333, 0.1667, 0.2122], ["N", 0.1667, 0.6667, 0.2253], ["N", 0.3333, 1.0, 0.2253], ["N", 0.1667, 0.1667, 0.2253], ["N", 0.3333, 0.5, 0.2253], ["N", 0.5, 0.8333, 0.2253], ["N", 0.5, 0.3333, 0.2253], ["N", 0.6667, 0.6667, 0.2253], ["N", 0.8333, 1.0, 0.2253], ["N", 0.6667, 0.1667, 0.2253], ["N", 0.8333, 0.5, 0.2253], ["N", 0.0, 0.8333, 0.2253], ["N", 1.0, 0.3333, 0.2253], ["H", 0.3333, 1.0, 0.2461], ["H", 0.1667, 0.1667, 0.2461], ["H", 0.3333, 0.5, 0.2461], ["H", 0.5, 0.8333, 0.2461], ["H", 0.6667, 0.6667, 0.2461], ["H", 0.6667, 0.1667, 0.2461], ["H", 0.8333, 0.5, 0.2461], ["H", 0.0, 0.8333, 0.2461], ["H", 1.0, 0.3333, 0.2461], ["O", 0.0376, 0.3355, 0.7116], ["Zn", 0.8264, 0.3671, 0.7757], ["O", 0.3283, 0.1872, 0.9624], ["O", 0.4929, 0.336, 0.91], ["Zn", 0.7326, 0.2369, 0.7197], ["Zn", 0.0362, 0.3028, 0.8907], ["Zn", 0.5348, 0.345, 0.9474], ["O", 0.4291, 0.6211, 0.8413], ["O", 0.9364, 0.8651, 0.7898], ["Al", 0.2115, 0.629, 0.8947], ["O", 0.7996, 0.6675, 0.7484], ["O", 0.9243, 0.1095, 0.8139], ["O", 0.259, 0.2192, 0.7074], ["Zn", 0.7226, 0.1797, 0.8871], ["O", 0.6541, 0.3096, 0.6091], ["O", 0.4197, 0.9516, 0.8067], ["Al", 0.92, 0.8396, 0.7535], ["O", 0.9182, 0.8344, 0.9123], ["Zn", 0.8961, 0.4043, 0.6387], ["O", 0.143, 0.2104, 0.7648], ["Zn", 0.1713, 0.5007, 0.6276], ["O", 0.6624, 0.3086, 0.8767], ["O", 0.504, 0.2077, 0.8275], ["Zn", 0.1204, 0.0746, 0.8898], ["O", 0.8594, 0.7341, 0.96], ["Zn", 0.8346, 0.1479, 0.6765], ["O", 0.6212, 0.7448, 0.9353], ["Zn", 0.6006, 0.4096, 0.8208], ["Zn", 0.6594, 0.1447, 0.6257], ["Zn", 0.5562, 0.865, 0.9173], ["Zn", 0.3858, 0.1929, 0.6845], ["O", 0.5505, 0.4979, 0.611], ["Al", 0.3734, 0.0878, 0.8046], ["O", 0.3735, 0.7762, 0.9023], ["O", 0.1214, 0.6408, 0.7112], ["Al", 0.8569, 0.0466, 0.8469], ["Al", 0.8309, 0.7751, 0.8178], ["O", 0.3923, 0.1451, 0.7704], ["O", 0.153, 0.8461, 0.962], ["O", 0.2521, 0.7717, 0.763], ["Zn", 0.2023, 0.0381, 0.6247], ["O", 0.3051, 0.9113, 0.7069], ["O", 0.6605, 0.2901, 0.9621], ["O", 0.8949, 0.9756, 0.7394], ["O", 0.3947, 0.5158, 0.9083], ["Al", 0.4208, 0.8442, 0.7793], ["O", 0.5395, 0.2145, 0.7137], ["O", 0.4281, 0.4148, 0.8061], ["O", 0.0705, 0.472, 0.6636], ["Zn", 0.1292, 0.0853, 0.7331], ["O", 0.6475, 0.7901, 0.6093], ["Zn", 0.8259, 0.6793, 0.6794], ["O", 0.7312, 0.4512, 0.7899], ["Zn", 0.3245, 0.0057, 0.9458], ["O", 0.4579, 0.8428, 0.6599], ["O", 0.2742, 0.0389, 0.6605], ["O", 0.5336, 0.3232, 0.6585], ["Zn", 0.2892, 0.9009, 0.8902], ["O", 0.5409, 0.9525, 0.7541], ["Zn", 0.0582, 0.6807, 0.8441], ["Zn", 0.9042, 0.4569, 0.9277], ["O", 0.1915, 0.8574, 0.6106], ["O", 0.1898, 0.9806, 0.9165], ["Zn", 0.2763, 0.2733, 0.8321], ["Al", 0.6547, 0.1299, 0.9493], ["Al", 0.3441, 0.3416, 0.8996], ["O", 0.339, 0.5205, 0.68], ["O", 0.847, 0.1766, 0.6112], ["Al", 0.0117, 0.4706, 0.6982], ["O", 0.0121, 0.5234, 0.6101], ["Zn", 0.1861, 0.3293, 0.6889], ["Zn", 0.4948, 0.9523, 0.6935], ["O", 0.8322, 0.4134, 0.7022], ["O", 0.1826, 0.2397, 0.9165], ["Zn", 0.5604, 0.3933, 0.7245], ["Al", 0.6891, 0.6661, 0.6222], ["Al", 0.1811, 0.7919, 0.7324], ["O", 0.4219, 0.0479, 0.8694], ["Zn", 0.7371, 0.0066, 0.7426], ["Zn", 0.973, 0.9906, 0.6689], ["O", 0.5051, 0.4935, 0.9623], ["O", 0.5556, 0.4372, 0.8589], ["Al", 0.6807, 0.5602, 0.7719], ["Al", 0.2404, 0.5336, 0.8408], ["Zn", 0.5179, 0.5481, 0.6776], ["Al", 0.5174, 0.3295, 0.623], ["O", 0.6156, 0.0557, 0.9171], ["O", 0.0269, 0.4234, 0.7775], ["Al", 0.186, 0.8811, 0.6778], ["Zn", 0.6294, 0.855, 0.646], ["O", 0.3575, 0.2037, 0.6088], ["Zn", 0.019, 0.2954, 0.8045], ["Al", 0.4816, 0.2293, 0.8642], ["Zn", 0.0581, 0.0641, 0.7959], ["Al", 0.9899, 0.1624, 0.6271], ["O", 0.4112, 0.6838, 0.7882], ["O", 0.5191, 0.4591, 0.7551], ["O", 0.7139, 0.0702, 0.8546], ["O", 0.3085, 0.2316, 0.8701], ["O", 0.1175, 0.5284, 0.9216], ["Zn", 0.2673, 0.6482, 0.6767], ["Zn", 0.1827, 0.6046, 0.7856], ["Al", 0.4796, 0.597, 0.8077], ["O", 0.805, 0.8672, 0.8447], ["Zn", 0.021, 0.281, 0.749], ["O", 0.6573, 0.512, 0.6945], ["Zn", 0.5194, 0.595, 0.8716], ["O", 0.135, 0.3245, 0.6121], ["Zn", 0.5349, 0.0248, 0.8407], ["O", 0.1865, 0.3786, 0.8237], ["O", 0.0298, 0.0358, 0.6123], ["Al", 0.7108, 0.3979, 0.6744], ["O", 0.0077, 0.8463, 0.6788], ["O", 0.687, 0.0514, 0.7044], ["O", 0.3186, 0.6799, 0.6129], ["O", 0.6747, 0.6958, 0.6573], ["O", 0.1648, 0.6216, 0.8244], ["O", 0.0498, 0.1917, 0.6624], ["O", 0.6847, 0.6373, 0.8917], ["O", 0.1325, 0.7198, 0.8801], ["O", 0.1581, 0.3317, 0.9652], ["Zn", 0.864, 0.779, 0.8738], ["Al", 0.7613, 0.6911, 0.9268], ["Zn", 0.0072, 0.685, 0.6286], ["O", 0.1798, 0.4848, 0.8737], ["O", 0.7795, 0.1082, 0.966], ["O", 0.4819, 0.0094, 0.9635], ["O", 0.1957, 0.7588, 0.6558], ["Zn", 0.3503, 0.3045, 0.7713], ["O", 0.0003, 0.4754, 0.9661], ["Al", 0.1744, 0.1926, 0.9506], ["O", 0.7451, 0.2522, 0.6592], ["O", 0.0403, 0.0247, 0.961], ["Al", 0.1501, 0.4827, 0.9524], ["O", 0.8507, 0.6959, 0.6095], ["O", 0.8169, 0.0002, 0.6524], ["Al", 0.0326, 0.8755, 0.9415], ["O", 0.6641, 0.6563, 0.8016], ["O", 0.9926, 0.1228, 0.8722], ["Al", 0.3391, 0.8361, 0.6296], ["O", 0.9013, 0.6996, 0.8404], ["O", 0.8086, 0.2139, 0.7538], ["O", 0.842, 0.5437, 0.6546], ["Zn", 0.4757, 0.083, 0.745], ["Al", 0.458, 0.5937, 0.9408], ["O", 0.7726, 0.5243, 0.9216], ["O", 0.8834, 0.2939, 0.9093], ["O", 0.0874, 0.8836, 0.7391], ["O", 0.2231, 0.0931, 0.8151], ["O", 0.3297, 0.6142, 0.9615], ["Al", 0.6581, 0.4534, 0.8915], ["O", 0.4894, 0.9837, 0.6122]]}, "structure_after_r2scan": {"lattice_angstrom": [[9.567, 5.524, 0.0], [-9.567, 5.524, 0.0], [0.0, 0.0, 48.959]], "sites_fractional": [["Ga", 0.0003, 0.502, 0.5727], ["Ga", 0.1705, 0.8365, 0.5731], ["Ga", 0.0011, 0.001, 0.5739], ["Ga", 0.1633, 0.3308, 0.5749], ["Ga", 0.3329, 0.6679, 0.575], ["Ga", 0.3364, 0.1717, 0.5713], ["Ga", 0.5051, 0.5009, 0.5731], ["Ga", 0.6655, 0.8325, 0.5737], ["Ga", 0.4973, 0.998, 0.5736], ["Ga", 0.6691, 0.3317, 0.5717], ["Ga", 0.8374, 0.6704, 0.5724], ["Ga", 0.8366, 0.1685, 0.5738], ["N", 0.1682, 0.6685, 0.56], ["N", 0.3354, 0.0033, 0.5596], ["N", 0.1669, 0.1687, 0.5599], ["N", 0.3345, 0.4997, 0.5625], ["N", 0.4987, 0.8319, 0.5606], ["N", 0.5041, 0.3366, 0.559], ["N", 0.6685, 0.6676, 0.5597], ["N", 0.8336, 0.9994, 0.5608], ["N", 0.6673, 0.1628, 0.5602], ["N", 0.8338, 0.5015, 0.5599], ["N", 0.0042, 0.837, 0.5601], ["N", 0.0004, 0.3355, 0.5599], ["Ga", 0.1671, 0.6671, 0.5203], ["Ga", 0.3337, 0.0002, 0.52], ["Ga", 0.1662, 0.1672, 0.5203], ["Ga", 0.3331, 0.4999, 0.5212], ["Ga", 0.4997, 0.8329, 0.5206], ["Ga", 0.5007, 0.3341, 0.5196], ["Ga", 0.6669, 0.6668, 0.5201], ["Ga", 0.8333, 0.9999, 0.5207], ["Ga", 0.6668, 0.1655, 0.5203], ["Ga", 0.8337, 0.5004, 0.52], ["Ga", 0.001, 0.8344, 0.5202], ["Ga", 0.0001, 0.3335, 0.5203], ["N", 0.0, 0.5, 0.507], ["N", 0.1667, 0.8333, 0.507], ["N", 0.0, 0.0, 0.507], ["N", 0.1667, 0.3333, 0.507], ["N", 0.3333, 0.6667, 0.507], ["N", 0.3333, 0.1667, 0.507], ["N", 0.5, 0.5, 0.507], ["N", 0.6667, 0.8333, 0.507], ["N", 0.5, 0.0, 0.507], ["N", 0.6667, 0.3333, 0.507], ["N", 0.8333, 0.6667, 0.507], ["N", 0.8333, 0.1667, 0.507], ["Ga", 0.0, 0.5, 0.467], ["Ga", 0.1667, 0.8333, 0.467], ["Ga", 0.0, 0.0, 0.467], ["Ga", 0.1667, 0.3333, 0.467], ["Ga", 0.3333, 0.6667, 0.467], ["Ga", 0.3333, 0.1667, 0.467], ["Ga", 0.5, 0.5, 0.467], ["Ga", 0.6667, 0.8333, 0.467], ["Ga", 0.5, 0.0, 0.467], ["Ga", 0.6667, 0.3333, 0.467], ["Ga", 0.8333, 0.6667, 0.467], ["Ga", 0.8333, 0.1667, 0.467], ["N", 0.1667, 0.6667, 0.4539], ["N", 0.3333, 1.0, 0.4539], ["N", 0.1667, 0.1667, 0.4539], ["N", 0.3333, 0.5, 0.4539], ["N", 0.5, 0.8333, 0.4539], ["N", 0.5, 0.3333, 0.4539], ["N", 0.6667, 0.6667, 0.4539], ["N", 0.8333, 1.0, 0.4539], ["N", 0.6667, 0.1667, 0.4539], ["N", 0.8333, 0.5, 0.4539], ["N", 0.0, 0.8333, 0.4539], ["N", 1.0, 0.3333, 0.4539], ["Ga", 0.1667, 0.6667, 0.4139], ["Ga", 0.3333, 1.0, 0.4139], ["Ga", 0.1667, 0.1667, 0.4139], ["Ga", 0.3333, 0.5, 0.4139], ["Ga", 0.5, 0.8333, 0.4139], ["Ga", 0.5, 0.3333, 0.4139], ["Ga", 0.6667, 0.6667, 0.4139], ["Ga", 0.8333, 1.0, 0.4139], ["Ga", 0.6667, 0.1667, 0.4139], ["Ga", 0.8333, 0.5, 0.4139], ["Ga", 0.0, 0.8333, 0.4139], ["Ga", 1.0, 0.3333, 0.4139], ["N", 0.0, 0.5, 0.4009], ["N", 0.1667, 0.8333, 0.4009], ["N", 0.0, 0.0, 0.4009], ["N", 0.1667, 0.3333, 0.4009], ["N", 0.3333, 0.6667, 0.4009], ["N", 0.3333, 0.1667, 0.4009], ["N", 0.5, 0.5, 0.4009], ["N", 0.6667, 0.8333, 0.4009], ["N", 0.5, 0.0, 0.4009], ["N", 0.6667, 0.3333, 0.4009], ["N", 0.8333, 0.6667, 0.4009], ["N", 0.8333, 0.1667, 0.4009], ["Ga", 0.0, 0.5, 0.3609], ["Ga", 0.1667, 0.8333, 0.3609], ["Ga", 0.0, 0.0, 0.3609], ["Ga", 0.1667, 0.3333, 0.3609], ["Ga", 0.3333, 0.6667, 0.3609], ["Ga", 0.3333, 0.1667, 0.3609], ["Ga", 0.5, 0.5, 0.3609], ["Ga", 0.6667, 0.8333, 0.3609], ["Ga", 0.5, 0.0, 0.3609], ["Ga", 0.6667, 0.3333, 0.3609], ["Ga", 0.8333, 0.6667, 0.3609], ["Ga", 0.8333, 0.1667, 0.3609], ["N", 0.1667, 0.6667, 0.3478], ["N", 0.3333, 1.0, 0.3478], ["N", 0.1667, 0.1667, 0.3478], ["N", 0.3333, 0.5, 0.3478], ["N", 0.5, 0.8333, 0.3478], ["N", 0.5, 0.3333, 0.3478], ["N", 0.6667, 0.6667, 0.3478], ["N", 0.8333, 1.0, 0.3478], ["N", 0.6667, 0.1667, 0.3478], ["N", 0.8333, 0.5, 0.3478], ["N", 0.0, 0.8333, 0.3478], ["N", 1.0, 0.3333, 0.3478], ["H", 0.3333, 1.0, 0.327], ["H", 0.1667, 0.1667, 0.327], ["H", 0.3333, 0.5, 0.327], ["H", 0.5, 0.8333, 0.327], ["H", 0.6667, 0.6667, 0.327], ["H", 0.6667, 0.1667, 0.327], ["H", 0.8333, 0.5, 0.327], ["H", 0.0, 0.8333, 0.327], ["H", 1.0, 0.3333, 0.327], ["Ga", 0.9937, 0.4965, 0.0014], ["Ga", 0.1626, 0.8316, 0.9986], ["Ga", 0.0028, 0.9994, 0.9987], ["Ga", 0.1622, 0.3327, 0.0027], ["Ga", 0.3334, 0.6612, 0.9988], ["Ga", 0.333, 0.1685, 1.0], ["Ga", 0.4988, 0.4969, 0.9994], ["Ga", 0.6699, 0.8385, 0.0033], ["Ga", 0.4953, 0.0013, 0.0002], ["Ga", 0.668, 0.327, 0.9994], ["Ga", 0.8355, 0.6751, 0.9958], ["Ga", 0.8289, 0.1622, 0.9999], ["N", 0.1687, 0.6665, 0.012], ["N", 0.328, 0.999, 0.0131], ["N", 0.1655, 0.1665, 0.0134], ["N", 0.3341, 0.4983, 0.0137], ["N", 0.4982, 0.8319, 0.0115], ["N", 0.5026, 0.3331, 0.0125], ["N", 0.6662, 0.6679, 0.0115], ["N", 0.8383, 0.9987, 0.0134], ["N", 0.6632, 0.1632, 0.0146], ["N", 0.8284, 0.504, 0.0115], ["N", 0.9982, 0.8327, 0.0127], ["N", 0.9938, 0.3285, 0.0144], ["Ga", 0.1673, 0.6674, 0.0523], ["Ga", 0.332, 0.9998, 0.0527], ["Ga", 0.1664, 0.166, 0.0531], ["Ga", 0.3339, 0.5, 0.0532], ["Ga", 0.4989, 0.8332, 0.0529], ["Ga", 0.5006, 0.3329, 0.0525], ["Ga", 0.6675, 0.666, 0.0525], ["Ga", 0.8356, 0.0011, 0.0533], ["Ga", 0.6664, 0.1667, 0.0534], ["Ga", 0.8319, 0.501, 0.0521], ["Ga", 0.9995, 0.8331, 0.0523], ["Ga", 0.9986, 0.3323, 0.0536], ["N", 0.0, 0.5, 0.0661], ["N", 0.1667, 0.8333, 0.0661], ["N", 0.0, 0.0, 0.0661], ["N", 0.1667, 0.3333, 0.0661], ["N", 0.3333, 0.6667, 0.0661], ["N", 0.3333, 0.1667, 0.0661], ["N", 0.5, 0.5, 0.0661], ["N", 0.6667, 0.8333, 0.0661], ["N", 0.5, 0.0, 0.0661], ["N", 0.6667, 0.3333, 0.0661], ["N", 0.8333, 0.6667, 0.0661], ["N", 0.8333, 0.1667, 0.0661], ["Ga", 0.0, 0.5, 0.1061], ["Ga", 0.1667, 0.8333, 0.1061], ["Ga", 0.0, 0.0, 0.1061], ["Ga", 0.1667, 0.3333, 0.1061], ["Ga", 0.3333, 0.6667, 0.1061], ["Ga", 0.3333, 0.1667, 0.1061], ["Ga", 0.5, 0.5, 0.1061], ["Ga", 0.6667, 0.8333, 0.1061], ["Ga", 0.5, 0.0, 0.1061], ["Ga", 0.6667, 0.3333, 0.1061], ["Ga", 0.8333, 0.6667, 0.1061], ["Ga", 0.8333, 0.1667, 0.1061], ["N", 0.1667, 0.6667, 0.1192], ["N", 0.3333, 1.0, 0.1192], ["N", 0.1667, 0.1667, 0.1192], ["N", 0.3333, 0.5, 0.1192], ["N", 0.5, 0.8333, 0.1192], ["N", 0.5, 0.3333, 0.1192], ["N", 0.6667, 0.6667, 0.1192], ["N", 0.8333, 1.0, 0.1192], ["N", 0.6667, 0.1667, 0.1192], ["N", 0.8333, 0.5, 0.1192], ["N", 0.0, 0.8333, 0.1192], ["N", 1.0, 0.3333, 0.1192], ["Ga", 0.1667, 0.6667, 0.1591], ["Ga", 0.3333, 1.0, 0.1591], ["Ga", 0.1667, 0.1667, 0.1591], ["Ga", 0.3333, 0.5, 0.1591], ["Ga", 0.5, 0.8333, 0.1591], ["Ga", 0.5, 0.3333, 0.1591], ["Ga", 0.6667, 0.6667, 0.1591], ["Ga", 0.8333, 1.0, 0.1591], ["Ga", 0.6667, 0.1667, 0.1591], ["Ga", 0.8333, 0.5, 0.1591], ["Ga", 0.0, 0.8333, 0.1591], ["Ga", 1.0, 0.3333, 0.1591], ["N", 0.0, 0.5, 0.1722], ["N", 0.1667, 0.8333, 0.1722], ["N", 0.0, 0.0, 0.1722], ["N", 0.1667, 0.3333, 0.1722], ["N", 0.3333, 0.6667, 0.1722], ["N", 0.3333, 0.1667, 0.1722], ["N", 0.5, 0.5, 0.1722], ["N", 0.6667, 0.8333, 0.1722], ["N", 0.5, 0.0, 0.1722], ["N", 0.6667, 0.3333, 0.1722], ["N", 0.8333, 0.6667, 0.1722], ["N", 0.8333, 0.1667, 0.1722], ["Ga", 0.0, 0.5, 0.2122], ["Ga", 0.1667, 0.8333, 0.2122], ["Ga", 0.0, 0.0, 0.2122], ["Ga", 0.1667, 0.3333, 0.2122], ["Ga", 0.3333, 0.6667, 0.2122], ["Ga", 0.3333, 0.1667, 0.2122], ["Ga", 0.5, 0.5, 0.2122], ["Ga", 0.6667, 0.8333, 0.2122], ["Ga", 0.5, 0.0, 0.2122], ["Ga", 0.6667, 0.3333, 0.2122], ["Ga", 0.8333, 0.6667, 0.2122], ["Ga", 0.8333, 0.1667, 0.2122], ["N", 0.1667, 0.6667, 0.2253], ["N", 0.3333, 1.0, 0.2253], ["N", 0.1667, 0.1667, 0.2253], ["N", 0.3333, 0.5, 0.2253], ["N", 0.5, 0.8333, 0.2253], ["N", 0.5, 0.3333, 0.2253], ["N", 0.6667, 0.6667, 0.2253], ["N", 0.8333, 1.0, 0.2253], ["N", 0.6667, 0.1667, 0.2253], ["N", 0.8333, 0.5, 0.2253], ["N", 0.0, 0.8333, 0.2253], ["N", 1.0, 0.3333, 0.2253], ["H", 0.3333, 1.0, 0.2461], ["H", 0.1667, 0.1667, 0.2461], ["H", 0.3333, 0.5, 0.2461], ["H", 0.5, 0.8333, 0.2461], ["H", 0.6667, 0.6667, 0.2461], ["H", 0.6667, 0.1667, 0.2461], ["H", 0.8333, 0.5, 0.2461], ["H", 0.0, 0.8333, 0.2461], ["H", 1.0, 0.3333, 0.2461], ["O", 0.9956, 0.2885, 0.7075], ["Zn", 0.8149, 0.3634, 0.7735], ["O", 0.3215, 0.1841, 0.9622], ["O", 0.4913, 0.3344, 0.9089], ["Zn", 0.7069, 0.2235, 0.7207], ["Zn", 0.0303, 0.3001, 0.8884], ["Zn", 0.5693, 0.3731, 0.9444], ["O", 0.4199, 0.6186, 0.8408], ["O", 0.9275, 0.8616, 0.7884], ["Al", 0.2059, 0.6331, 0.8935], ["O", 0.7841, 0.6812, 0.7446], ["O", 0.9161, 0.1058, 0.8128], ["O", 0.2853, 0.234, 0.71], ["Zn", 0.7181, 0.181, 0.886], ["O", 0.6508, 0.3051, 0.609], ["O", 0.4056, 0.9503, 0.8058], ["Al", 0.9092, 0.8504, 0.752], ["O", 0.9144, 0.8318, 0.9113], ["Zn", 0.878, 0.3964, 0.6384], ["O", 0.134, 0.1985, 0.7639], ["Zn", 0.1589, 0.4942, 0.6279], ["O", 0.6592, 0.3099, 0.8746], ["O", 0.4974, 0.2098, 0.8247], ["Zn", 0.1145, 0.0725, 0.8893], ["O", 0.8556, 0.7317, 0.9592], ["Zn", 0.8259, 0.1481, 0.6811], ["O", 0.6172, 0.7448, 0.9344], ["Zn", 0.5955, 0.4128, 0.818], ["Zn", 0.6514, 0.136, 0.6266], ["Zn", 0.5503, 0.8646, 0.9162], ["Zn", 0.3757, 0.1777, 0.6822], ["O", 0.5476, 0.4956, 0.6114], ["Al", 0.3594, 0.0858, 0.8034], ["O", 0.371, 0.7783, 0.9003], ["O", 0.1008, 0.6169, 0.7121], ["Al", 0.8491, 0.0438, 0.8459], ["Al", 0.8207, 0.7705, 0.8163], ["O", 0.358, 0.1286, 0.7678], ["O", 0.1498, 0.8459, 0.9616], ["O", 0.2278, 0.7596, 0.7635], ["Zn", 0.1938, 0.0364, 0.6251], ["O", 0.2832, 0.8888, 0.7067], ["O", 0.6625, 0.2886, 0.9618], ["O", 0.8708, 0.9839, 0.7416], ["O", 0.3909, 0.512, 0.9081], ["Al", 0.3957, 0.8317, 0.7798], ["O", 0.5179, 0.1959, 0.7136], ["O", 0.4176, 0.4153, 0.8063], ["O", 0.0523, 0.4551, 0.6639], ["Zn", 0.1959, 0.0903, 0.7395], ["O", 0.6509, 0.7932, 0.6104], ["Zn", 0.8079, 0.6635, 0.6828], ["O", 0.7184, 0.4523, 0.7854], ["Zn", 0.3207, 0.0095, 0.9456], ["O", 0.4588, 0.8476, 0.6587], ["O", 0.2598, 0.0214, 0.6604], ["O", 0.5236, 0.3082, 0.6578], ["Zn", 0.2866, 0.9051, 0.8887], ["O", 0.5108, 0.9344, 0.7537], ["Zn", 0.0495, 0.6789, 0.8428], ["Zn", 0.9023, 0.4585, 0.9268], ["O", 0.186, 0.8521, 0.6111], ["O", 0.1856, 0.979, 0.9158], ["Zn", 0.2651, 0.2729, 0.8325], ["Al", 0.6498, 0.1257, 0.949], ["Al", 0.3404, 0.3371, 0.8998], ["O", 0.3241, 0.5125, 0.6822], ["O", 0.8419, 0.1696, 0.6118], ["Al", 0.9898, 0.4464, 0.6985], ["O", 0.0014, 0.5179, 0.6104], ["Zn", 0.1793, 0.3133, 0.6888], ["Zn", 0.4753, 0.9407, 0.6931], ["O", 0.814, 0.4001, 0.703], ["O", 0.1777, 0.2364, 0.9159], ["Zn", 0.4959, 0.3626, 0.7222], ["Al", 0.685, 0.6638, 0.6237], ["Al", 0.159, 0.7742, 0.7324], ["O", 0.4186, 0.0507, 0.8674], ["Zn", 0.6982, 0.9846, 0.7433], ["Zn", 0.9762, 0.9845, 0.67], ["O", 0.5064, 0.4947, 0.9616], ["O", 0.5495, 0.4364, 0.857], ["Al", 0.6689, 0.5632, 0.7678], ["Al", 0.2306, 0.5307, 0.8399], ["Zn", 0.5068, 0.5508, 0.6788], ["Al", 0.5134, 0.3251, 0.6228], ["O", 0.6156, 0.057, 0.9163], ["O", 0.0083, 0.4135, 0.7755], ["Al", 0.1704, 0.8639, 0.6776], ["Zn", 0.6377, 0.8656, 0.6471], ["O", 0.3531, 0.1989, 0.6087], ["Zn", 0.0075, 0.2899, 0.8017], ["Al", 0.4778, 0.2315, 0.8618], ["Zn", 0.0492, 0.0585, 0.7965], ["Al", 0.9872, 0.1549, 0.6286], ["O", 0.3957, 0.6763, 0.7879], ["O", 0.501, 0.4596, 0.7536], ["O", 0.7067, 0.0689, 0.8532], ["O", 0.3039, 0.2311, 0.8696], ["O", 0.1156, 0.5411, 0.9216], ["Zn", 0.2424, 0.6292, 0.6783], ["Zn", 0.1595, 0.5892, 0.7848], ["Al", 0.4721, 0.5978, 0.8073], ["O", 0.7973, 0.8644, 0.8433], ["Zn", 0.9724, 0.203, 0.7449], ["O", 0.6322, 0.4941, 0.6951], ["Zn", 0.5107, 0.5914, 0.8709], ["O", 0.1265, 0.3201, 0.6121], ["Zn", 0.5298, 0.0266, 0.8388], ["O", 0.1717, 0.3735, 0.8231], ["O", 0.0212, 0.0285, 0.6115], ["Al", 0.6945, 0.3867, 0.6753], ["O", 0.9928, 0.8277, 0.6789], ["O", 0.6639, 0.0364, 0.7049], ["O", 0.3105, 0.6726, 0.6128], ["O", 0.6675, 0.6965, 0.6586], ["O", 0.1563, 0.6192, 0.8236], ["O", 0.0883, 0.1771, 0.6598], ["O", 0.6803, 0.6358, 0.8906], ["O", 0.1282, 0.7239, 0.8785], ["O", 0.155, 0.3314, 0.9643], ["Zn", 0.8582, 0.7787, 0.8725], ["Al", 0.7564, 0.6926, 0.9259], ["Zn", 0.9978, 0.6791, 0.6297], ["O", 0.1732, 0.486, 0.8733], ["O", 0.7698, 0.098, 0.9663], ["O", 0.4773, 0.0083, 0.963], ["O", 0.1879, 0.745, 0.656], ["Zn", 0.3325, 0.3229, 0.7723], ["O", 0.9946, 0.4686, 0.9655], ["Al", 0.1707, 0.1906, 0.9501], ["O", 0.7336, 0.2427, 0.6599], ["O", 0.0349, 0.0226, 0.9605], ["Al", 0.1468, 0.4828, 0.9513], ["O", 0.8447, 0.6912, 0.6101], ["O", 0.8296, 0.017, 0.6549], ["Al", 0.0291, 0.8741, 0.9407], ["O", 0.6544, 0.6549, 0.7995], ["O", 0.9851, 0.1188, 0.8713], ["Al", 0.3353, 0.8297, 0.6299], ["O", 0.8904, 0.6944, 0.839], ["O", 0.7836, 0.1971, 0.754], ["O", 0.8237, 0.5336, 0.6553], ["Zn", 0.4598, 0.0714, 0.7452], ["Al", 0.455, 0.5923, 0.9402], ["O", 0.7605, 0.5181, 0.9215], ["O", 0.8826, 0.2985, 0.9077], ["O", 0.0771, 0.8822, 0.7383], ["O", 0.2133, 0.0916, 0.8158], ["O", 0.3271, 0.6126, 0.961], ["Al", 0.6525, 0.4531, 0.8893], ["O", 0.4827, 0.9794, 0.6117]]}, "definitions": "The barrier for holes is the channel's valence edge less the insulator's, and that for electrons is the insulator's conduction edge less the channel's. By our own rule, the glass's valence edge passes over one filled level for every 20 anions, which in oxides usually puts it 0.2 to 0.7 eV under the highest, and with nitrogen can put it further. Its conduction edge passes over up to as many empty levels that are spread over fewer than ten atoms.", "run_times": ["r²SCAN and HSE06 on the channel's crystal (4 atoms): 11 s on 16 vCPUs (Intel Xeon).", "melt, quench and vibrations of the glass with PET-MAD, 6 runs (132 atoms): 1,769 to 4,527 s each on 4 vCPUs (AMD EPYC, Intel Xeon).", "r²SCAN relaxation of the glass in the DFT code, 6 runs (132 atoms): 262 to 813 s each on 16 vCPUs (Intel Xeon).", "levels of the glass in the DFT code, once with HSE06 and twice with dielectric-dependent PBE0, 6 runs (132 atoms): 365 to 1,210 s each on 16 vCPUs (AMD EPYC, Intel Xeon).", "melt and quench of the insulator on the channel with PET-MAD, 10 runs (320 atoms): 1,174 to 2,878 s each on 16 vCPUs (AMD EPYC, Intel Xeon).", "r²SCAN relaxation of the stack in the DFT code, 10 runs (410 atoms): 334 to 1,357 s each on 16 vCPUs (Intel Xeon)."]}